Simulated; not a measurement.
{"formula": "CsRb2AlSb2", "space_group": "Ibam", "property": "Bader charges", "method": {"name": "r²SCAN+rVV10, with Bader's analysis of the density", "program": "our DFT code", "known_error": "In our tests on over 100 crystals, our DFT code's and VASP's mean charges of an element differed by 0.01 e in the median, and by about 0.3 e at most, in perchlorates, where our DFT code's match a calculation with all the electrons."}, "notes": ["A Bader charge is not an oxidation state: in a salt it's usually smaller, and in an alloy it also counts how the atoms share the space.", "Our own script averages the atoms' charges, and gives any maximum of the density on a bond between two like atoms of a non-metal or metalloid to those atoms.", "The values leave out spin–orbit coupling.", "The remaining notes are on the crystal's structure and ground state.", "Without spin–orbit coupling, a narrow gap in r²SCAN+rVV10 of a compound of Sb, Te, Hg or Tl can be too wide as well as too narrow."], "values": {"mean_charges_e": {"Cs": 0.66, "Rb": 0.73, "Al": 1.54, "Sb": -1.83}, "mean_basin_volumes_Å3": {"Cs": 41.6, "Rb": 33.6, "Al": 12.0, "Sb": 60.8}}, "structure": {"cell": {"a": 9.149, "b": 15.042, "c": 7.304}, "sites": [["Cs", "4a", 0, 0, 0.25], ["Rb", "8j", 0.1947, 0.3245, 0], ["Al", "4b", 0.5, 0, 0.25], ["Sb", "8j", 0.1691, 0.5914, 0]], "relaxed_in": "r²SCAN+rVV10", "starting_structure": "a calculated one from the Open Quantum Materials Database"}, "ground_state": {"method": "r²SCAN+rVV10", "program": "our DFT code", "energy_above_hull_meV_per_atom": 23, "magnetic_order": "none"}, "notes_on_the_results": {"notes": ["The basins leave out 4% of the cell, where the density is under 0.001 electrons per bohr³."]}, "run_times": {"this_property": ["Our DFT code, r²SCAN+rVV10 single point with Bader charges (12 atoms, 75 k-points): 50 s on 4 vCPUs (Intel Xeon)."]}}